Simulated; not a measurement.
{"formula": "AuTeCl7", "space_group": "P-1", "property": "electric field gradients and quadrupole couplings", "method": {"name": "r²SCAN+rVV10", "program": "dft", "known_error": "These runs use's own PAW data, which differ from the ground state's."}, "notes": ["The gradients are for atoms at rest. Vzz is the tensor's principal value of largest size. A coupling is the size of eQVzz/h, for the isotope's tabulated quadrupole moment Q (Stone, IAEA, INDC(NDS)-0833, 2021). A site's number counts its element's sites in the structure's order.", "Spin–orbit coupling is left out, which can move the gradients at and beside Au and Te. In our tests it moved some heavy elements' by next to nothing, and Bi's in Bi₂Se₃ by over half."], "caution": "The crystal's structure or ground state is in some doubt; see the notes after the results.", "structure": {"cell": {"a": 7.486, "b": 7.194, "c": 9.544, "alpha": 76.7, "beta": 89.74, "gamma": 89.27}, "sites": [["Au", "2i", 0.0692, 0.265, 0.4681], ["Te", "2i", 0.3165, 0.7176, 0.2284], ["Cl", "2i", 0.0469, 0.155, 0.7138], ["Cl", "2i", 0.0905, 0.3806, 0.2233], ["Cl", "2i", 0.1921, 0.798, 0.9988], ["Cl", "2i", 0.2296, 0.7902, 0.5516], ["Cl", "2i", 0.3681, 0.3236, 0.4838], ["Cl", "2i", 0.424, 0.4098, 0.8514], ["Cl", "2i", 0.4314, 0.0216, 0.2085]], "relaxed_in": "r²SCAN+rVV10", "starting_structure": "a measured one from the Crystallography Open Database"}, "values": {"sites": {"Au": {"Vzz_1e21_V_per_m2": -5.24, "asymmetry": 0.67, "Vzz_axis": "towards a neighbouring Cl", "isotope": "197Au", "quadrupole_coupling_size_MHz": 69.3, "highest_NQR_line_MHz": 37.1}, "Te": {"Vzz_1e21_V_per_m2": -28.7, "asymmetry": 0.11}, "Cl1": {"Vzz_1e21_V_per_m2": 25.5, "asymmetry": 0.43, "isotope": "35Cl", "quadrupole_coupling_size_MHz": 50.3, "highest_NQR_line_MHz": 25.9}, "Cl2": {"Vzz_1e21_V_per_m2": 26.2, "asymmetry": 0.44, "isotope": "35Cl", "quadrupole_coupling_size_MHz": 51.7, "highest_NQR_line_MHz": 26.7}, "Cl3": {"Vzz_1e21_V_per_m2": 30.1, "asymmetry": 0.05, "isotope": "35Cl", "quadrupole_coupling_size_MHz": 59.6, "highest_NQR_line_MHz": 29.8}, "Cl4": {"Vzz_1e21_V_per_m2": 29.0, "asymmetry": 0.16, "isotope": "35Cl", "quadrupole_coupling_size_MHz": 57.2, "highest_NQR_line_MHz": 28.7}, "Cl5": {"Vzz_1e21_V_per_m2": 28.4, "asymmetry": 0.17, "isotope": "35Cl", "quadrupole_coupling_size_MHz": 56.0, "highest_NQR_line_MHz": 28.2}, "Cl6": {"Vzz_1e21_V_per_m2": 27.7, "asymmetry": 0.05, "isotope": "35Cl", "quadrupole_coupling_size_MHz": 54.7, "highest_NQR_line_MHz": 27.4}, "Cl7": {"Vzz_1e21_V_per_m2": 28.2, "asymmetry": 0.05, "isotope": "35Cl", "quadrupole_coupling_size_MHz": 55.7, "highest_NQR_line_MHz": 27.8}}}, "ground_state": {"method": "r²SCAN+rVV10", "program": "dft", "energy_above_hull_meV_per_atom": 0, "magnetic_order": "none"}, "notes_on_the_results": {"notes": ["By Löwdin's projections in the DFT code, Au's d orbitals hold 9.24 electrons, and dxy + dx²−y² − (dxz + dyz)/2 − dz² is +0.30, with z along the axis of Vzz. These counts move charge from anions to cations, so they compare only between sites with like neighbours, and to about 0.03 electron. A positive imbalance makes Vzz more positive, but uneven p orbitals, which aren't counted, often outweigh it.", "The gradient at Au is less sure than the known error says. Those of linear gold(I) were 11 to 38% too small, and those of square-planar gold(III) up to 1.9 mm/s off, most of all where the measured one is near zero.", "The remaining notes are on the crystal's structure and ground state.", "The crystal's relaxation moved far from the starting structure.", "Its cell's b ends 7% shorter than in the measured structure from which it began. The calculation leaves out thermal and zero-point expansion.", "In our tests on crystals of molecules, so narrow a gap in r²SCAN+rVV10 was typically 25 to 40% narrower than HSE06's."]}, "run_times": {"this_property": ["r²SCAN+rVV10 single point with electric field gradients (18 atoms, 90 k-points): 69 s on 4 vCPUs (Intel Xeon).", "r²SCAN+rVV10 single point (18 atoms, 90 k-points): 30 s on 16 vCPUs (AMD EPYC).", "Together these used 13 vCPU-minutes."]}}